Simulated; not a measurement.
{"formula": "HfCoSn", "space_group": "P-62m", "property": "relaxed structure and formation energy", "method": {"name": "r²SCAN", "program": "dft", "known_error": "On magnetic metals in our tests, it missed measured formation enthalpies by 0.08 eV per atom and volumes by 2% on average."}, "notes": ["A learned potential took the relaxation's first steps, and DFT finished it. No distortion of lower symmetry was looked for, except any that an order of spins or orbitals brings, so the crystal may be unstable against one.", "The values with spin–orbit coupling rest on a further run, with no atom moved and the spins started along c. All the others leave it out.", "The hull is built from a list of measured and predicted phases of these elements, in the same method. Most of those were relaxed by a learned potential and then loosely by DFT, which in a few left the potential's cell as it was.", "In our tests the cohesive energies of 22 transition metals missed by 0.4 eV per atom on average, and a compound carries its elements' errors in proportion.", "The states at the Fermi level are averaged over about 0.1 eV.", "A label such as Co1 counts that element's sites, in the structure's order.", "The formation energy is relative to hcp Hf, ferromagnetic fcc Co (lower in r²SCAN than its usual form) and grey Sn.", "r²SCAN puts the magnetic metals Cr, Fe and Co too low in energy beside many of their compounds, so one that has been made can seem unstable, most of all where that element is among its competing phases. In our tests, the formation energies of CoSb, Co₂P, Zr₂Co, HfCo₂, FeGe, FeSi and Cr₃Si lay about 0.1 to 0.2 eV per atom above measured ones, but those of Pt's alloys with Cr or Fe (CrPt₃, FePt, FePt₃ and Fe₃Pt) lay about as far below. r²SCAN puts grey tin, the reference for Sn, about 0.1 eV per atom too far below white tin, the metal (against the real difference in Mehl et al., arXiv:2010.07168). So a metal's formation energy can be about 0.1 eV too high for each Sn atom, as our fit to measured intermetallics also finds, with a wide scatter. That changes its energy above the hull only where elemental Sn is a competing phase.", "r²SCAN can give a metal moments that are too large, or that the real one lacks, and can choose the wrong order."], "structure": {"cell": {"a": 7.109, "c": 3.543}, "sites": [["Hf", "3f", 0.3942, 0, 0], ["Co", "1a", 0, 0, 0], ["Co", "2d", "1/3", "2/3", 0.5], ["Sn", "3g", 0.7349, 0, 0.5]], "relaxed_in": "r²SCAN", "before_relaxation": {"source": "a calculated one from the Materials Project", "space_group": "P-62c", "cell": {"a": 7.056, "c": 7.103}, "sites": [["Hf", "6h", 0.0074, 0.4006, 0.25], ["Co", "2b", 0, 0, 0.25], ["Co", "4f", "1/3", "2/3", 0.5357], ["Sn", "6g", 0.7321, 0, 0]]}}, "values": {"formation_energy_eV_per_atom": -0.378, "energy_above_hull_meV_per_atom": 13, "cohesive_energy_eV_per_atom": 5.16, "band_gap_eV": 0.0, "states_at_fermi_level_per_eV_per_atom": 0.21, "unenhanced_sommerfeld_coefficient_mJ_per_K2_per_mol_of_atoms": 0.49, "density_g_per_cm3": 11.44, "volume_Å3_per_atom": 17.23, "magnetic_order": "antiferromagnetic", "kind_of_order_is_decided_in_this_method": true, "net_moment_μB_per_formula_unit": 0.0, "formation_energy_with_spin_orbit_eV_per_atom": -0.379, "band_gap_with_spin_orbit_eV": 0.0, "states_at_fermi_level_with_spin_orbit_per_eV_per_atom": 0.21, "dimensions_of_bonding": 3, "is_polar": false, "nearest_neighbours_Å": {"Co–Sn": 2.59, "Hf–Co": 2.8}, "neighbours": {"Hf": "5 Co (1 at 2.80 and 4 at 2.81 Å), 6 Sn (2 at 3.00 and 4 at 3.04 Å) and 2 Hf at 3.54 Å", "Co1": "6 Sn at 2.59 Å and 3 Hf at 2.80 Å", "Co2": "3 Sn at 2.65 Å and 6 Hf at 2.81 Å", "Sn": "4 Co (2 at 2.59 and 2 at 2.65 Å) and 6 Hf (2 at 3.00 and 4 at 3.04 Å)"}, "shortest_distances_of_other_pairs_Å": {"Sn–Sn": 3.26, "Co–Co": 3.54}, "lowest_mixture_of_other_formulas": [{"formula": "Co2HfSn", "space_group": "Fm-3m", "share_of_atoms": 0.667, "formation_energy_eV_per_atom": -0.39, "structure_is_from": "the Materials Project"}, {"formula": "Hf5Sn4", "space_group": "P6_3/mcm", "share_of_atoms": 0.25, "formation_energy_eV_per_atom": -0.436, "structure_is_from": "the Materials Project"}, {"formula": "HfSn2", "space_group": "P6_222", "share_of_atoms": 0.083, "formation_energy_eV_per_atom": -0.264, "structure_is_from": "the Materials Project"}], "energy_above_that_mixture_meV_per_atom": 13}, "notes_on_the_results": {"notes": ["The crystal's relaxation began in space group P-62c with 18 atoms in the primitive cell, and ended within 0.03 Å of the higher symmetry of space group P-62m.", "Another structure of this formula, one built by analogy with a form of HfNiSn, in space group F-43m, lies 25 meV per atom above the crystal.", "Its electrons could fill whole bands, but these overlap the next by at least 1.64 eV."]}, "run_times": {"relaxation_and_ground_state": ["r²SCAN single point, 2 runs (18 atoms): 43 s (6×6×6 k-mesh, light settings) and 2.5 min (4×4×4 k-mesh, spin-polarised) on 4 vCPUs (AMD EPYC).", "r²SCAN single point, 14 runs (spin-polarised): from 35 s (18 atoms, 6×6×6 k-mesh, light settings) to 12 min (36 atoms, 108 k-points, light settings) on 16 vCPUs, summing to 40 min.", "r²SCAN single point (18 atoms, 6×6×6 k-mesh, spin-polarised, light settings): 8.3 min on 32 vCPUs (AMD EPYC).", "r²SCAN relaxation, 5 runs (18 atoms): from 3.9 min (7×7×7 k-mesh, spin-polarised, 4 steps) to 15 min (162 k-points, spin-polarised, 11 steps) on 16 vCPUs, summing to 39 min.", "r²SCAN relaxation, with its SCF unconverged (18 atoms, 162 k-points, spin-polarised): 3.2 min on 16 vCPUs (AMD EPYC).", "r²SCAN single point with band energies (9 atoms, 686 k-points, bands at 204 k-points, spin-polarised): 69 s on 16 vCPUs (AMD EPYC).", "r²SCAN single point with density of states (9 atoms, 128 k-points, 1,024-point k-mesh for the density of states, spin-polarised): 20 s on 16 vCPUs (AMD EPYC).", "r²SCAN+SOC single point with density of states (9 atoms, 128 k-points, 1,024-point k-mesh for the density of states): 1.9 min on 16 vCPUs (AMD EPYC).", "Together these used 27 vCPU-hours."]}}